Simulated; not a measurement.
{"series": "Wet etching of Hf(OH)₃–OZr(OH)₃, with 3 further water molecules", "what_changes": "the etchant", "about": "These values are gathered from the members' own records, and the series may have further members that aren't given here. A pair of members is compared in the methods that have both. The methods disagree on it if two put it in opposite orders, each by more than any stated margin, and it's otherwise too close to tell if one is within that margin. Signs are counted likewise. A percentage is null where the mean size is within the margin. Agreement between methods doesn't show that they're right.", "quantities": [{"quantity": "the free-energy barrier at 25 °C, in kJ/mol, as the largest rise from the separate reactants, their complex or an intermediate", "methods_and_checks": ["Each cluster is a free molecule, whose name gives the bond that breaks after a dash, or as atoms 1 and 2 of its SMILES, and one step's rate isn't a film's etch rate. The functionals' values are def2-TZVPD single points by PySCF 2.15.1, in SMD water unless another continuum is named, on B3LYP-D4's structures, which a learned potential proposed, and with B3LYP-D4's vibrations. Any CCSD(T) is Psi4 1.11's DLPNO, with MP2's correction to the basis limit and ωB97M-V's solvation. The separate reactants are the cluster alone, and the etchant with its waters, each at 1 mol/L but for water, which is pure. Every method's barrier is along the path whose top is the lowest found by ωB97M-V, though it may start from a minimum beside that path, and every method's highest free energy is on that same path, which needn't be the lowest by the other methods. These calculations missed their check against measurements. ωB97M-V's barriers are 13 kJ/mol (17%) off on average for molecules in water, and order 49 of 53 clearly different pairs rightly, but its differences are about as far off as the measured ones are large. Against films' etch rates it's 27 kJ/mol (30%) off for Si, Ge and their compounds, and 44 (54%) too low for metals' oxides. It orders only 24 of 35 clear pairs of films rightly, and wrongly makes nitride faster than silica in dilute HF, and Ge slower than Si in H₂O₂.", "A metal starts with at most four neighbours here, fewer than it has in many solids, and so may react far more easily than its film. Its levels include its uptake of water, which is taken to be fast, so they aren't like for like with a nonmetal's. It can take up only the case's own few waters, which it shares with any second metal, so it may still have too few.", {"for": ["OH⁻", "H₃O⁺ (hydrolysis)"], "about": "Water's own path also runs in such a bath, so a barrier above water's doesn't mean that this etchant slows the step."}, {"for": ["HF with H₃O⁺", "HCl"], "about": "The etchant's parts start together, and the cost of bringing them together from a dilute bath is left out."}], "members": [{"member": "water", "note": "Hydrolysis.", "ωB97M-V": 54.8, "PBE0-D3(BJ)": 47.6, "r²SCAN-D4": 47.0, "LC-ωPBE-D3(BJ)": 53.7, "ωB97M-V in C-PCM": 58.0}, {"member": "OH⁻", "note": "Hydrolysis.", "PBE0-D3(BJ)": 53.9, "r²SCAN-D4": 53.7, "ωB97M-V in C-PCM": 72.5}, {"member": "H₃O⁺ (hydrolysis)", "note": "Hydrolysis. Its record lists a doubt.", "ωB97M-V": 67.8, "PBE0-D3(BJ)": 57.5, "r²SCAN-D4": 58.2, "LC-ωPBE-D3(BJ)": 65.5, "ωB97M-V in C-PCM": 76.2}, {"member": "HF", "note": "Binding first.", "ωB97M-V": 53.0, "PBE0-D3(BJ)": 44.6, "r²SCAN-D4": 45.5, "LC-ωPBE-D3(BJ)": 51.9, "ωB97M-V in C-PCM": 61.3}, {"member": "F⁻", "note": "Binding first.", "ωB97M-V": 56.7, "PBE0-D3(BJ)": 50.1, "r²SCAN-D4": 51.0, "LC-ωPBE-D3(BJ)": 57.5, "ωB97M-V in C-PCM": 63.0}, {"member": "HF₂⁻", "note": "Binding first.", "ωB97M-V": 54.7, "PBE0-D3(BJ)": 54.2, "r²SCAN-D4": 48.8, "LC-ωPBE-D3(BJ)": 56.0, "ωB97M-V in C-PCM": 50.6}, {"member": "HF with H₃O⁺", "note": "Binding first. Its zero leaves out the coming together of HF and H₃O⁺ from a dilute bath, whose free energy is +21 kJ/mol by ωB97M-V at 1 mol/L, from three waters round each.", "ωB97M-V": 55.7, "r²SCAN-D4": 53.9, "LC-ωPBE-D3(BJ)": 58.8, "ωB97M-V in C-PCM": 56.5}, {"member": "H₃PO₄", "note": "Binding first. Its record lists a doubt.", "ωB97M-V": 59.0, "PBE0-D3(BJ)": 57.3, "r²SCAN-D4": 55.0, "LC-ωPBE-D3(BJ)": 61.0, "ωB97M-V in C-PCM": 75.7}, {"member": "HCl", "note": "Binding first. Its zero leaves out the coming together of Cl⁻ and H₃O⁺ from a dilute bath, whose free energy is +22 kJ/mol by ωB97M-V at 1 mol/L, from three waters round each.", "ωB97M-V": 58.0, "PBE0-D3(BJ)": 51.0, "r²SCAN-D4": 51.2, "LC-ωPBE-D3(BJ)": 57.8, "ωB97M-V in C-PCM": 64.5}, {"member": "H₂O₂, keeping its O–O bond", "note": "Binding first.", "ωB97M-V": 57.0, "PBE0-D3(BJ)": 46.6, "r²SCAN-D4": 48.8, "LC-ωPBE-D3(BJ)": 55.8, "ωB97M-V in C-PCM": 65.7}]}, {"quantity": "the path's highest free energy above the separate reactants at 25 °C, in kJ/mol", "methods_and_checks": ["Each cluster is a free molecule, whose name gives the bond that breaks after a dash, or as atoms 1 and 2 of its SMILES, and one step's rate isn't a film's etch rate. The functionals' values are def2-TZVPD single points by PySCF 2.15.1, in SMD water unless another continuum is named, on B3LYP-D4's structures, which a learned potential proposed, and with B3LYP-D4's vibrations. Any CCSD(T) is Psi4 1.11's DLPNO, with MP2's correction to the basis limit and ωB97M-V's solvation. The separate reactants are the cluster alone, and the etchant with its waters, each at 1 mol/L but for water, which is pure. Every method's barrier is along the path whose top is the lowest found by ωB97M-V, though it may start from a minimum beside that path, and every method's highest free energy is on that same path, which needn't be the lowest by the other methods. These calculations missed their check against measurements. ωB97M-V's barriers are 13 kJ/mol (17%) off on average for molecules in water, and order 49 of 53 clearly different pairs rightly, but its differences are about as far off as the measured ones are large. Against films' etch rates it's 27 kJ/mol (30%) off for Si, Ge and their compounds, and 44 (54%) too low for metals' oxides. It orders only 24 of 35 clear pairs of films rightly, and wrongly makes nitride faster than silica in dilute HF, and Ge slower than Si in H₂O₂.", "A metal starts with at most four neighbours here, fewer than it has in many solids, and so may react far more easily than its film. Its levels include its uptake of water, which is taken to be fast, so they aren't like for like with a nonmetal's. It can take up only the case's own few waters, which it shares with any second metal, so it may still have too few.", {"for": ["OH⁻", "H₃O⁺ (hydrolysis)"], "about": "Water's own path also runs in such a bath, so a barrier above water's doesn't mean that this etchant slows the step."}, {"for": ["HF with H₃O⁺", "HCl"], "about": "The etchant's parts start together, and the cost of bringing them together from a dilute bath is left out."}], "members": [{"member": "water", "ωB97M-V": -46.6, "PBE0-D3(BJ)": -23.5, "r²SCAN-D4": -46.1, "LC-ωPBE-D3(BJ)": -43.9, "ωB97M-V in C-PCM": -87.1}, {"member": "OH⁻", "ωB97M-V": -74.9, "PBE0-D3(BJ)": -47.4, "r²SCAN-D4": -70.2, "LC-ωPBE-D3(BJ)": -65.9, "ωB97M-V in C-PCM": -122.1}, {"member": "H₃O⁺ (hydrolysis)", "PBE0-D3(BJ)": -39.7, "r²SCAN-D4": -57.1, "LC-ωPBE-D3(BJ)": -58.4, "ωB97M-V in C-PCM": -95.4}, {"member": "HF", "ωB97M-V": -60.7, "PBE0-D3(BJ)": -36.4, "r²SCAN-D4": -56.1, "LC-ωPBE-D3(BJ)": -58.4}, {"member": "F⁻", "ωB97M-V": -39.0, "PBE0-D3(BJ)": -13.5, "r²SCAN-D4": -38.1, "LC-ωPBE-D3(BJ)": -30.3, "ωB97M-V in C-PCM": -85.8}, {"member": "HF₂⁻", "ωB97M-V": -52.6, "PBE0-D3(BJ)": -27.2, "r²SCAN-D4": -52.5, "LC-ωPBE-D3(BJ)": -43.3, "ωB97M-V in C-PCM": -99.5}, {"member": "HF with H₃O⁺", "ωB97M-V": -114.6, "PBE0-D3(BJ)": -84.5, "r²SCAN-D4": -103.1, "LC-ωPBE-D3(BJ)": -104.9, "ωB97M-V in C-PCM": -146.7}, {"member": "H₃PO₄", "ωB97M-V": -89.8, "PBE0-D3(BJ)": -72.8, "r²SCAN-D4": -88.7, "LC-ωPBE-D3(BJ)": -91.1, "ωB97M-V in C-PCM": -115.2}, {"member": "HCl", "ωB97M-V": -80.2, "PBE0-D3(BJ)": -51.7, "r²SCAN-D4": -67.2, "LC-ωPBE-D3(BJ)": -75.9, "ωB97M-V in C-PCM": -125.5}, {"member": "H₂O₂, keeping its O–O bond", "ωB97M-V": -56.1, "PBE0-D3(BJ)": -34.8, "r²SCAN-D4": -60.2, "LC-ωPBE-D3(BJ)": -49.3, "ωB97M-V in C-PCM": -93.5}]}, {"quantity": "the free energy of the whole reaction with the neutral reagent, between separate molecules with no explicit water at 25 °C, in kJ/mol", "methods_and_checks": ["Each cluster is a free molecule, whose name gives the bond that breaks after a dash, or as atoms 1 and 2 of its SMILES, and one step's rate isn't a film's etch rate. The functionals' values are def2-TZVPD single points by PySCF 2.15.1, in SMD water unless another continuum is named, on B3LYP-D4's structures, which a learned potential proposed, and with B3LYP-D4's vibrations. Any CCSD(T) is Psi4 1.11's DLPNO, with MP2's correction to the basis limit and ωB97M-V's solvation. The separate reactants are the cluster alone, and the etchant with its waters, each at 1 mol/L but for water, which is pure.", "Against eight measured equilibria, ωB97M-V's net reactions are 28 kJ/mol (109%) too favourable for the four in which HF replaces a borate's OH, and 6 (47%) off on average for the rest.", {"for": ["HF"], "about": "Against the NBS tables (Wagman et al., J. Phys. Chem. Ref. Data 11, Suppl. 2, 1982), ωB97M-V in SMD hydrates a lone HF 14 kJ/mol (43%) too weakly, and a water 4 kJ/mol (16%) too strongly, which by itself makes the side with HF too high."}], "members": [{"member": "water", "ωB97M-V": 3.1, "PBE0-D3(BJ)": 5.5, "r²SCAN-D4": 5.6, "LC-ωPBE-D3(BJ)": 3.0, "CCSD(T)": 12.4, "ωB97M-V in C-PCM": -0.4}, {"member": "HF", "ωB97M-V": -51.3, "PBE0-D3(BJ)": -48.1, "r²SCAN-D4": -51.0, "LC-ωPBE-D3(BJ)": -54.0, "CCSD(T)": -41.0, "ωB97M-V in C-PCM": -48.9}, {"member": "H₃PO₄", "ωB97M-V": -22.1, "PBE0-D3(BJ)": -21.6, "r²SCAN-D4": -18.8, "LC-ωPBE-D3(BJ)": -25.5, "CCSD(T)": -15.0, "ωB97M-V in C-PCM": -11.9}, {"member": "HCl", "ωB97M-V": -38.4, "PBE0-D3(BJ)": -40.4, "r²SCAN-D4": -37.9, "LC-ωPBE-D3(BJ)": -37.2, "CCSD(T)": -29.5, "ωB97M-V in C-PCM": -41.7}, {"member": "H₂O₂, keeping its O–O bond", "ωB97M-V": 1.4, "PBE0-D3(BJ)": 6.7, "r²SCAN-D4": -1.1, "LC-ωPBE-D3(BJ)": 5.6, "CCSD(T)": 5.3, "ωB97M-V in C-PCM": -4.4}], "agreement": {"margin": 4.0, "all methods": {"on_each_member's_sign": {"agree": 3, "disagree": 1, "too_close_to_tell": 1}, "on_each_pair's_order": {"agree": 9, "disagree": 0, "too_close_to_tell": 1}}, "PBE0-D3(BJ) against ωB97M-V": {"on_each_member's_sign": {"agree": 3, "disagree": 0, "too_close_to_tell": 2}, "on_each_pair's_order": {"agree": 9, "disagree": 0, "too_close_to_tell": 1}, "mean_difference": 1.88, "mean_absolute_difference_as_percent_of_the_mean_size": 11.5, "mean_absolute_difference_in_changes_between_members_as_percent_of_their_mean_size": 11.6}, "r²SCAN-D4 against ωB97M-V": {"on_each_member's_sign": {"agree": 3, "disagree": 0, "too_close_to_tell": 2}, "on_each_pair's_order": {"agree": 9, "disagree": 0, "too_close_to_tell": 1}, "mean_difference": 0.82, "mean_absolute_difference_as_percent_of_the_mean_size": 7.8, "mean_absolute_difference_in_changes_between_members_as_percent_of_their_mean_size": 9.3}, "LC-ωPBE-D3(BJ) against ωB97M-V": {"on_each_member's_sign": {"agree": 3, "disagree": 0, "too_close_to_tell": 2}, "on_each_pair's_order": {"agree": 9, "disagree": 0, "too_close_to_tell": 1}, "mean_difference": -0.16, "mean_absolute_difference_as_percent_of_the_mean_size": 10.0, "mean_absolute_difference_in_changes_between_members_as_percent_of_their_mean_size": 12.9}, "CCSD(T) against ωB97M-V": {"on_each_member's_sign": {"agree": 3, "disagree": 0, "too_close_to_tell": 2}, "on_each_pair's_order": {"agree": 9, "disagree": 0, "too_close_to_tell": 1}, "mean_difference": 7.9, "mean_absolute_difference_as_percent_of_the_mean_size": 34.0, "mean_absolute_difference_in_changes_between_members_as_percent_of_their_mean_size": 10.1}, "ωB97M-V in C-PCM against ωB97M-V": {"on_each_member's_sign": {"agree": 3, "disagree": 0, "too_close_to_tell": 2}, "on_each_pair's_order": {"agree": 9, "disagree": 0, "too_close_to_tell": 1}, "mean_difference": 0.0, "mean_absolute_difference_as_percent_of_the_mean_size": 21.7, "mean_absolute_difference_in_changes_between_members_as_percent_of_their_mean_size": 25.5}}}]}